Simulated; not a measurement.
{"formula": "ScZrPd2", "space_group": "Fm-3m", "property": "relaxed structure and formation energy", "method": {"name": "r²SCAN", "program": "dft", "known_error": "On alloys and other crystals with few anions or none in our tests, it missed measured formation enthalpies by 0.05 eV per atom and volumes by 1.5% on average. Its competing phases and elements may have used any of our builds. Put on one zero, their energies agreed within 0.13 meV per atom in nine of ten, but about one magnetic run in fifty ended in another state."}, "notes": ["A learned potential took the relaxation's first steps, and DFT finished it. No distortion of lower symmetry was looked for, except any that an order of spins or orbitals brings, so the crystal may be unstable against one.", "The hull is built from a list of measured and predicted phases of these elements, in the same method. Most of those were relaxed by a learned potential and then loosely by DFT, which in a few left the potential's cell as it was.", "In our tests the cohesive energies of 22 transition metals missed by 0.4 eV per atom on average, and a compound carries its elements' errors in proportion.", "The states at the Fermi level are averaged over about 0.1 eV.", "The formation energy is relative to hcp Sc (ferromagnetic in r²SCAN, unlike the real metal; the moments lower that metal by about 40 meV per Sc atom), ω-Zr (lower in r²SCAN than its usual form) and fcc Pd (ferromagnetic in r²SCAN, unlike the real metal; the moments lower that metal by about 10 meV per Pd atom).", "Our list of phases has no other structure of this formula, so none was compared."], "values": {"formation_energy_eV_per_atom": -0.738, "energy_above_hull_meV_per_atom": 56, "cohesive_energy_eV_per_atom": 5.22, "band_gap_eV": 0.0, "states_at_fermi_level_per_eV_per_atom": 0.81, "unenhanced_sommerfeld_coefficient_mJ_per_K2_per_mol_of_atoms": 1.91, "density_g_per_cm3": 7.93, "volume_Å3_per_atom": 18.28, "magnetic_order": "none", "dimensions_of_bonding": 3, "is_polar": false, "nearest_neighbours_Å": {"Sc–Pd": 2.87, "Zr–Pd": 2.87}, "neighbours": {"Sc": "8 Pd at 2.87 Å and 6 Zr at 3.32 Å", "Zr": "8 Pd at 2.87 Å and 6 Sc at 3.32 Å", "Pd": "4 Zr at 2.87 Å, 4 Sc at 2.87 Å and 6 Pd at 3.32 Å"}, "lowest_mixture_of_other_formulas": [{"formula": "ScPd", "space_group": "Pm-3m", "share_of_atoms": 0.5, "formation_energy_eV_per_atom": -0.908, "structure_is_from": "the Materials Project"}, {"formula": "ZrPd", "space_group": "Cmcm", "share_of_atoms": 0.5, "formation_energy_eV_per_atom": -0.68, "structure_is_from": "the Materials Project"}], "energy_above_that_mixture_meV_per_atom": 56}, "structure": {"cell": {"a": 6.638}, "sites": [["Sc", "4a", 0, 0, 0], ["Zr", "4b", 0.5, 0.5, 0.5], ["Pd", "8c", 0.25, 0.25, 0.25]], "relaxed_in": "r²SCAN", "before_relaxation": {"source": "a calculated one from the Alexandria database", "space_group": "Fm-3m", "cell": {"a": 6.667}, "sites": [["Sc", "4a", 0, 0, 0], ["Zr", "4b", 0.5, 0.5, 0.5], ["Pd", "8c", 0.25, 0.25, 0.25]]}}, "notes_on_the_results": {"notes": ["No lower state came from starting with parallel or opposed spins."]}, "run_times": {"relaxation_and_ground_state": ["The learned potential PET-MAD, first guess at the structure, which DFT may not use (4 atoms): 13 s on 4 vCPUs (AMD EPYC).", "r²SCAN single point, 8 runs: from 4 s (4 atoms, 8×8×8 k-mesh, light settings) to 14 s (8 atoms, 256 k-points, spin-polarised, light settings) on 4 vCPUs (Intel Xeon), summing to 59 s.", "r²SCAN relaxation, 2 runs (4 atoms): 6 s (8×8×8 k-mesh, 2 steps) and 15 s (14×14×14 k-mesh, 4 steps) on 4 vCPUs (Intel Xeon).", "r²SCAN single point with band energies (4 atoms, 9×9×9 k-mesh, bands at 108 k-points): 11 s on 4 vCPUs (Intel Xeon).", "Together these used 6.9 vCPU-minutes."]}}